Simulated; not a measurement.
{"formula": "BiMg2ScO6", "space_group": "R3", "property": "quasiparticle band gap", "method": {"name": "G₀W₀ from r²SCAN, without phonons or spin–orbit coupling, but for the values that name the coupling", "program": "dft", "known_error": "In our tests on nine simple compounds of Tl, Pb or Bi, G₀W₀ from r²SCAN was 0.3 eV too wide on average with spin–orbit coupling."}, "notes": ["For the gap with spin–orbit coupling, each band edge is moved as the coupling moves it in r²SCAN.", "Excitons absorb light below this gap: by some tens of meV in a covalent semiconductor, by up to several tenths of an eV in an oxide, and by 1 to 4 eV where molecular ions or separate groups, such as NO₂⁻ or VO₄³⁻, hold them.", "The DFT code gives the quasiparticle levels, and our own scripts extrapolate them in plane waves and k-points and interpolate them onto a denser mesh of k-points.", "Coordinates of k are in the reciprocal axes of the conventional cell."], "values": {"band_gap_eV": 4.03, "gap_type": "indirect", "valence_top_at": "near k = (0.12, 0.18, 0)", "conduction_bottom_at": "Γ", "least_direct_gap_eV": 4.14, "least_direct_gap_at": "Γ", "numerical_error_eV": 0.06, "quasiparticle_weight_at_valence_top": 0.74, "quasiparticle_weight_at_conduction_bottom": 0.79, "gap_between_the_same_states_in_r²SCAN_eV": 2.58, "gap_between_the_same_states_with_bare_exchange_eV": 11.0, "band_gap_with_spin_orbit_eV": 4.05, "least_direct_gap_with_spin_orbit_eV": 4.16}, "structure": {"cell": {"a": 5.294, "c": 14.24}, "sites": [["Bi", "3a", 0, 0, 0], ["Mg", "3a", 0, 0, 0.2075], ["Mg", "3a", 0, 0, 0.7069], ["Sc", "3a", 0, 0, 0.4955], ["O", "9b", 0.034, 0.6692, 0.7683], ["O", "9b", 0.0336, 0.3659, 0.2687]], "relaxed_in": "r²SCAN", "starting_structure": "a calculated one from the Alexandria database"}, "ground_state": {"method": "r²SCAN", "program": "dft", "energy_above_hull_meV_per_atom": 5, "band_gap_eV": 2.58, "band_gap_with_spin_orbit_eV": 2.6, "magnetic_order": "none"}, "notes_on_the_results": {"notes": ["On 64 k-points, with the screening and the empty bands cut off at 100 eV, G₀W₀'s gap is an unconverged 3.94 eV. Extrapolating the mesh, from 27 and 64 points, changes that by −0.03 eV. Extrapolating the basis, by runs with harder PAW files and cutoffs of up to 260 eV on a coarser mesh, and by a remainder that is fitted to higher cutoffs in small cells, changes it by +0.12 eV. An edge lies between the mesh's points, where the correction is interpolated. The numerical error is about ±0.06 eV, mostly from the basis."]}, "run_times": {"this_property": ["G₀W₀@r²SCAN quasiparticle energies with their ground state, 6 runs (10 atoms): from 7 s (4 k-points, 303 bands, 100 eV screening cutoff) to 83 s (4×4×4 k-mesh, 303 bands, 100 eV screening cutoff) on 4 vCPUs (Intel Xeon), summing to 2.7 min.", "r²SCAN single point with band energies, 2 runs (10 atoms, 98 k-points): 8 s (bands at 2 k-points) and 9 s (bands at 13 k-points) on 4 vCPUs (Intel Xeon).", "r²SCAN+SOC single point with band energies (10 atoms, 98 k-points, with a search for the band edges over many further k-points): 10 s on 16 vCPUs (Intel Xeon).", "Together these used 15 vCPU-minutes."]}}